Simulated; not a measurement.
{"formula": "Rb2MnBr4", "space_group": "I4/mmm", "property": "electric field gradients and quadrupole couplings", "method": {"name": "r²SCAN+U+rVV10 (U = 1.7 eV on Mn)", "program": "dft", "known_error": "In our tests on 74 crystals, none a known magnet or with a U, 83 quadrupole couplings lay typically 10% from the measured ones, but small ones can be far off, and in four salts with nearly degenerate d orbitals Fe's Mössbauer splittings were mostly 1.6 to 3 times too large."}, "notes": ["The gradients are for atoms at rest. Vzz is the tensor's principal value of largest size. A coupling is the size of eQVzz/h, for the isotope's tabulated quadrupole moment Q (Stone, IAEA, INDC(NDS)-0833, 2021). A site's number counts its element's sites in the structure's order.", "The gradients are those of the magnetic state, whose order, uneven filling of the orbitals or slight distortion can give a site a gradient or an asymmetry that the structure's symmetry forbids. Where it makes a site's atoms differ, the largest is given. An NQR line leaves out the hyperfine field of that order, which would split it.", "The remaining notes are on the crystal's structure and ground state.", "In our tests on five chlorides and bromides, the gap in r²SCAN with a U was up to 1.5 eV too narrow.", "r²SCAN+U+rVV10 can choose the wrong magnetic order, or give one to a crystal that really has none."], "values": {"sites": {"Rb": {"Vzz_1e21_V_per_m2": -1.03, "asymmetry": 0.0, "isotope": "87Rb", "quadrupole_coupling_size_MHz": 3.32, "highest_NQR_line_MHz": 1.66}, "Mn": {"Vzz_1e21_V_per_m2": -1.28, "asymmetry": 0.0, "isotope": "55Mn", "quadrupole_coupling_size_MHz": 10.2, "highest_NQR_line_MHz": 3.07}, "Br1": {"Vzz_1e21_V_per_m2": 19.8, "asymmetry": 0.15, "Vzz_axis": "at right angles to c (towards a neighbouring Mn)", "isotope": "79Br", "quadrupole_coupling_size_MHz": 148, "highest_NQR_line_MHz": 74.0}, "Br2": {"Vzz_1e21_V_per_m2": 11.8, "asymmetry": 0.0, "Vzz_axis": "along c (towards a neighbouring Mn)", "isotope": "79Br", "quadrupole_coupling_size_MHz": 88.2, "highest_NQR_line_MHz": 44.1}}}, "structure": {"cell": {"a": 5.307, "c": 16.857}, "sites": [["Rb", "4e", 0, 0, 0.3596], ["Mn", "2a", 0, 0, 0], ["Br", "4c", 0, 0.5, 0], ["Br", "4e", 0, 0, 0.1596]], "relaxed_in": "r²SCAN+U+rVV10 (U = 1.7 eV on Mn)", "starting_structure": "a calculated one from the Materials Project"}, "ground_state": {"method": "r²SCAN+U+rVV10", "program": "dft", "energy_above_hull_meV_per_atom": 10, "magnetic_order": "antiferromagnetic"}, "notes_on_the_results": {"notes": ["By Löwdin's projections, Br1's p orbital along the axis of Vzz holds 1.80 electrons, and the two across it 1.94 each on average; Br2's p orbital along the axis of Vzz holds 1.84 electrons, and the two across it 1.94 each on average. These counts move charge from anions to cations, so they compare only between sites with like neighbours, and to about 0.03 electron. In our tests an imbalance of under 0.2 electron followed the gradient poorly."]}, "run_times": {"this_property": ["r²SCAN+U+rVV10 single point with electric field gradients (14 atoms, 90 k-points, spin-polarised): 22 s on 16 vCPUs (AMD EPYC).", "r²SCAN+U+rVV10 single point (14 atoms, 90 k-points, spin-polarised): 29 s on 16 vCPUs (AMD EPYC).", "Together these used 14 vCPU-minutes."]}}